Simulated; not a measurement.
{"formula": "C7H8O9PbS", "space_group": "P-1", "property": "orbital make-up of the electronic states", "method": {"name": "r²SCAN+rVV10, with Löwdin's projections of the states", "program": "our DFT code", "known_error": "In our tests on 61 crystals, our DFT code and VASP agreed within 0.05 eV on a centre and 1 point on a share nine times in ten, but another choice of orbitals often changes a share by 10 to 60% of itself, and typically moves a centre by 0.1 eV, or by 0.3 for an early metal's d and 0.7 for a metal's p."}, "notes": ["Our DFT code projects the states on free atoms' orbitals, made orthogonal by Löwdin's method, and our own script averages over energy, so counts and shares are approximate.", "A shell's centre is the mean energy of the middle 80% of its filled states, over all its element's atoms, and its marks are the means around their 10% and 90% points. Its count includes its share of the bonds, so a formally empty shell has one too.", "Energies are from the valence-band top, and states are counted down to −12 eV, or −17 for Pb 6s. A shell may have gaps between its marks, so its centre is a mean and needn't be a level. Weight in a distant band can pull a mark far out, and the centre too.", "The shares of the highest filled and the lowest empty state are means over any states that are degenerate with them. Those within 0.3 eV can differ, since a flatter band nearby can outweigh that state.", "The rest of the states lies in shells that aren't named, such as most elements' outer s, or in no orbital, as between the atoms.", "These states are calculated without spin–orbit coupling, which would split Pb 6p.", "The remaining notes are on the crystal's structure and ground state.", "The gap in r²SCAN+rVV10 is typically 20 to 30% too narrow, by our tests."], "caution": "Some of these results are doubtful; see the notes after them.", "values": {"filled_shells": {"Pb 6s": {"electrons_per_atom": 1.9, "centre_eV": -5.54, "lower_mark_eV": -8.2, "upper_mark_eV": -1.1}, "Pb 6p": {"electrons_per_atom": 0.8, "centre_eV": -4.11, "lower_mark_eV": -7.8, "upper_mark_eV": -1.5}, "H 1s": {"electrons_per_atom": 0.4, "centre_eV": -7.07, "lower_mark_eV": -10.1, "upper_mark_eV": -4.0}, "C 2p": {"electrons_per_atom": 2.6, "centre_eV": -5.33, "lower_mark_eV": -10.3, "upper_mark_eV": -0.7}, "O 2p": {"electrons_per_atom": 4.8, "centre_eV": -4.17, "lower_mark_eV": -8.2, "upper_mark_eV": -1.5}, "S 3p": {"electrons_per_atom": 1.5, "centre_eV": -7.27, "lower_mark_eV": -10.7, "upper_mark_eV": -5.0}}, "shares_within_0.3_eV_of_the_valence_band_top_percent": {"C 2p": 68, "O 2p": 30, "the rest": 1}, "shares_within_0.3_eV_of_the_conduction_band_bottom_percent": {"C 2p": 73, "O 2p": 19, "Pb 6p": 2, "H 1s": 1, "the rest": 4}, "shares_of_the_highest_filled_state_percent": {"C 2p": 69, "O 2p": 30, "the rest": 1}, "shares_of_the_lowest_empty_state_percent": {"C 2p": 77, "O 2p": 15, "S 3p": 1, "H 1s": 1, "Pb 6p": 1, "the rest": 5}}, "structure": {"cell": {"a": 7.459, "b": 7.522, "c": 9.477, "alpha": 78.98, "beta": 78.69, "gamma": 93.51}, "sites": [["Pb", "2i", 0.216, 0.015, 0.1383], ["H", "2i", 0.0635, 0.8609, 0.4892], ["H", "2i", 0.1311, 0.4153, 0.851], ["H", "2i", 0.1415, 0.6825, 0.9676], ["H", "2i", 0.2156, 0.5389, 0.0737], ["H", "2i", 0.3225, 0.5601, 0.3077], ["H", "2i", 0.4414, 0.2771, 0.2386], ["H", "2i", 0.4274, 0.1436, 0.4963], ["H", "2i", 0.5465, 0.3002, 0.0744], ["C", "2i", 0.0129, 0.7275, 0.7302], ["C", "2i", 0.1264, 0.6072, 0.6544], ["C", "2i", 0.1744, 0.4477, 0.7322], ["C", "2i", 0.1823, 0.6465, 0.4989], ["C", "2i", 0.272, 0.3275, 0.6611], ["C", "2i", 0.2797, 0.5277, 0.4265], ["C", "2i", 0.3242, 0.3678, 0.5061], ["O", "2i", 0.0353, 0.3046, 0.1306], ["O", "2i", 0.0404, 0.1362, 0.3479], ["O", "2i", 0.1391, 0.0533, 0.8721], ["O", "2i", 0.1411, 0.7988, 0.4181], ["O", "2i", 0.2345, 0.6679, 0.0284], ["O", "2i", 0.3719, 0.0049, 0.664], ["O", "2i", 0.4224, 0.2859, 0.1385], ["O", "2i", 0.4192, 0.2594, 0.4295], ["O", "2i", 0.4546, 0.1581, 0.851], ["S", "2i", 0.3148, 0.1226, 0.7673]], "relaxed_in": "r²SCAN+rVV10", "starting_structure": "a measured one from the Crystallography Open Database"}, "ground_state": {"method": "r²SCAN+rVV10", "program": "our DFT code", "energy_above_hull_meV_per_atom": 122, "magnetic_order": "none"}, "notes_on_the_results": {"notes": ["What a shell has below the lowest energy that is counted, as in the 2s bands of N, O and F, is left out, so its count can be short. That limit may run through a band here, so the marks and centres of H 1s, C 2p and S 3p may depend on it.", "The remaining notes are on the crystal's structure and ground state.", "Its volume ends 5% smaller than in the measured structure from which it began. The calculation leaves out thermal and zero-point expansion."]}, "run_times": {"this_property": ["Our DFT code, r²SCAN+rVV10 single point with density of states (52 atoms, 48 k-points, 384-point k-mesh for the density of states): 2.2 min on 16 vCPUs (AMD EPYC)."]}}